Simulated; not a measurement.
{"formula": "MgPd2In", "space_group": "P4/mmm", "property": "plasma frequency and Fermi velocity", "method": {"name": "r²SCAN", "program": "The DFT code and BoltzTraP2 26.3.1", "known_error": "In our tests on 28 metals, its plasma frequencies missed the measured ones by 13% in the median and were mostly too high, most of all in the magnets Fe and FeSn, at 1.7 and 2.6 times the measured."}, "notes": ["BoltzTraP2 interpolated the bands from 1800 irreducible k-points. The sums over the Fermi surface are at 300 K, without spin–orbit coupling. The plasma frequency is Drude's, unscreened. All electrons are taken to have one mean free path λ, which isn't calculated. Correlations that make electrons heavier are left out."], "values": {"plasma_frequency_eV": 7.56, "rms_fermi_velocity_1e5_m_per_s": 10.1, "resistivity_times_mean_free_path_1e-16_ohm_m2": 8.83, "lowest_plasma_frequency_eV": 7.19, "highest_plasma_frequency_eV": 7.75, "resistivity_times_mean_free_path_along_best_axis_1e-16_ohm_m2": 8.53, "resistivity_times_mean_free_path_along_worst_axis_1e-16_ohm_m2": 9.48}, "structure": {"cell": {"a": 3.249, "c": 6.306}, "sites": [["Mg", "1a", 0, 0, 0], ["Pd", "2h", 0.5, 0.5, 0.2472], ["In", "1b", 0, 0, 0.5]], "relaxed_in": "r²SCAN", "starting_structure": "a calculated one from the Open Quantum Materials Database"}, "ground_state": {"method": "r²SCAN", "program": "dft", "energy_above_hull_meV_per_atom": 42, "magnetic_order": "none"}, "notes_on_the_results": {"notes": ["The plasma frequency is 7.75 eV in the ab plane and 7.19 along c, with a root mean square of 7.56. On their own k-mesh, these sums have 0.36 states per eV and atom at the Fermi level.", "The resistivity times λ is 8.53 × 10⁻¹⁶ Ω m² in the ab plane and 9.48 along c, with a harmonic mean of 8.83.", "The remaining notes are on the crystal's structure and ground state.", "The crystal lies 42 meV per atom above another structure of this formula, one from the Materials Project in space group Fm-3m."]}, "run_times": {"this_property": ["r²SCAN single point with band energies, 6 runs (4 atoms, 648 k-points): from 7 s (bands at 108 k-points) to 16 s (bands at 320 k-points) on 4 vCPUs (Intel Xeon), summing to 60 s.", "r²SCAN single point with band energies (4 atoms, 648 k-points, bands at 1,800 k-points): 11 s on 16 vCPUs (Intel Xeon).", "BoltzTraP2, band interpolation and Boltzmann transport, 4 runs (4 atoms, 4 bands): from 9 s (108 irreducible k-points) to 30 s (1,800 irreducible k-points) on 4 vCPUs (AMD EPYC), summing to 62 s.", "Together these used 11 vCPU-minutes."]}}